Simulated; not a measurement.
{"formula": "TaN", "space_group": "Fm-3m", "property": "dilute substitutional solute", "of": {"solute": "Al"}, "method": {"name": "r²SCAN supercell, relaxed in a fixed cell and corrected for its strain", "program": "dft", "known_error": "In pure non-magnetic metals, plain r²SCAN missed 22 measured heats of solution by 0.13 eV on average and up to 0.5, 32 changes of volume by 0.6 Å³ and up to 3.8, with transition metals' the worst, and 18 bindings with a vacancy by 0.07 eV and up to 0.2, and all three heats at saturation were 0.3 to 0.7 eV too high; no compound was checked."}, "notes": ["One atom of Al took the place of one of Ta or N in a supercell of 54 atoms that repeats every 9.3 Å, and the atoms were relaxed in the fixed cell. Each of two unlike sites was calculated.", "No site between the atoms was calculated. Each relaxation kept its starting symmetry, so a lower form with less would have been missed. Zero-point motion and the entropy of vibrations are left out.", "The values leave out spin–orbit coupling."], "structure": {"cell": {"a": 4.396}, "sites": [["Ta", "4a", 0, 0, 0], ["N", "4b", 0.5, 0.5, 0.5]], "relaxed_in": "r²SCAN", "starting_structure": "a calculated one from the Materials Project"}, "values": {"replaces": "Ta", "heat_of_solution_from_its_element_eV": -1.84, "chemical_potential_of_the_replaced_atom_for_that_heat_from_its_element_eV": -0.6, "heat_of_solution_at_saturation_eV": -0.48, "change_of_volume_Å3_per_solute_atom": -4.9, "strongest_binding_with_a_neighbouring_vacancy_that_is_not_rare_at_that_chemical_potential_eV": null}, "ground_state": {"method": "r²SCAN", "program": "dft", "energy_above_hull_meV_per_atom": 397, "magnetic_order": "none"}, "notes_on_the_results": {"notes": ["With a vacancy of N at 2.20 Å, a check fails. The crystal itself has a lower form, into which the defect lets it relax. With the atom put back, the supercell of 54 atoms relaxes to 41 meV per atom under the crystal, or 2.20 eV in all. There N has moved furthest, by 0.30 Å, and to within 0.1 Å the space group is I4mm. The electrons or holes that it frees crowd the bands of so small a supercell, which can make its energy far too high. So any figure below for the binding energy is only as calculated, and doesn't count as a value.", "Its heat of solution on Ta is −1.84 eV, counted from fcc Al (space group Fm-3m), so dissolving it gives off heat. That is for the growth of the host that favours the solute most, with a chemical potential, counted from the element at 0 K, of −0.60 eV for Ta, in equilibrium with solid Ta₅N₆ from the Materials Project. It would be 5.44 eV on N, in the growth that favours each. At saturation the heat on Ta is −0.48 eV, with chemical potentials, counted from the elements at 0 K, of −1.36 eV for Al and −0.60 eV for Ta, in equilibrium with solid AlN from the Materials Project. With little or no cost even then, it may dissolve far beyond the dilute limit, or form a compound that isn't listed. The host lies 289 meV per atom above its competing phases, which set the chemical potentials. Its own atoms' are on average that much higher, and one element's may be several times that, which would shift the heats.", "Relaxing moves the nearest atoms: 6 N by 0.20 Å inwards on average. By the cell's stress and the host's bulk modulus, each atom of Al would shrink the crystal by 4.9 Å³, or 47% of a mean atom's volume. For the fixed cell's strain, 0.03 eV has been taken off its energy there. No moment was put on the solute.", "Its binding energy with a vacancy of N at 2.20 Å is −2.21 eV, so they repel. There the Al, which is on Ta, moves 0.38 Å towards the empty site, which is 17% of the way. With other neighbours it is −1.68 eV for Ta at 3.11 Å. Each is counted from the solute and the vacancy in cells of their own, with every cell corrected for its strain. A lone vacancy takes −2.79 eV on N and −2.47 eV on Ta, in the growth for which the heat of solution is given. A kind that takes over 0.3 eV more than the cheapest is rare, and its binding doesn't count.", "With a vacancy of Ta at 3.11 Å, a check fails. The crystal itself has a lower form, into which the defect lets it relax. With the atom put back, the supercell of 54 atoms relaxes to 45 meV per atom under the crystal, or 2.43 eV in all. There Ta has moved furthest, by 0.28 Å, and to within 0.1 Å the space group is Imm2. The electrons or holes that it frees crowd the bands of so small a supercell, which can make its energy far too high. That bears on no value, but does on any figure above for that site or pair.", "The remaining notes are on the crystal's structure and ground state.", "The crystal lies 397 meV per atom above another structure of this formula, a measured one (COD 2106407) in space group P-62m."]}, "run_times": {"this_property": ["Choice of a supercell: 3 s on 16 vCPUs (Intel Xeon).", "r²SCAN single point, 4 runs: from 3 s (2 atoms, 21×21×21 k-mesh) to 43 s (54 atoms, 7×7×7 k-mesh) on 4 vCPUs, summing to 55 s.", "r²SCAN single point, 16 runs: from 12 s (53 atoms, 3×3×3 k-mesh, spin-polarised) to 2.0 min (54 atoms, 7×7×7 k-mesh) on 16 vCPUs (AMD EPYC), summing to 11 min.", "r²SCAN relaxation in a fixed cell, 12 runs (3×3×3 k-mesh): from 11 s (54 atoms, 5 steps) to 75 s (53 atoms, 21 steps) on 16 vCPUs, summing to 5.8 min.", "Together these used 4.7 vCPU-hours.", "Its runs, timed or not, include those on the perfect crystal, but not any shared ones behind its elements' energies and its competing phases."]}}